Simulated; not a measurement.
{"series": "Exchange of Cp in MCp(C2H4)2 with NH3, in the gas", "what_changes": "the central atom, M", "about": "These values are gathered from the members' own records, and the series may have further members that aren't given here. A pair of members is compared in the methods that have both. The methods disagree on it if two put it in opposite orders, each by more than any stated margin, and it's otherwise too close to tell if one is within that margin. Signs are counted likewise. A percentage is null where the mean size is within the margin. Agreement between methods doesn't show that they're right.", "quantities": [{"quantity": "the reaction's enthalpy at 298 K, in kJ/mol", "methods_and_checks": ["Single points, in Gaussian bases, on PBE0-D3(BJ) structures, with shared vibrational and spin–orbit terms. CCSD(T) is in a triple-zeta basis, with MP2's correction to quadruple zeta. A member may never have been made. The check that follows covers only the members that are marked as within it. On 30 measured exchange enthalpies (nearly all the mean, per ligand, of replacing all of a centre's halides, methyls or hydrides with HF or water), ωB97M-V is off by a mean of 5 kJ/mol (11%), and passes the marks that were set beforehand."], "members": [{"member": "CoCp(C2H4)2", "note": "ωB97M-V's reaction energy is 79 kJ/mol below CCSD(T)'s 205 (both electronic), so the main value is unsure. CCSD(T) is unsure for CoCp(C2H4)2, whose T1 diagnostic is 0.042. CCSD(T) is unsure for Co(NH2)(C2H4)2, whose T1 diagnostic is 0.044. Its own record has more doubts.", "ωB97M-V": 116.4, "PBE0-D3(BJ)": 113.2, "r²SCAN-D4": 148.6, "ωB97M(2)": 306.5, "CCSD(T)": 194.9}, {"member": "RhCp(C2H4)2", "ωB97M-V": 208.4, "PBE0-D3(BJ)": 203.5, "r²SCAN-D4": 195.7, "ωB97M(2)": 233.4, "CCSD(T)": 215.4}, {"member": "IrCp(C2H4)2", "ωB97M-V": 226.8, "PBE0-D3(BJ)": 217.7, "r²SCAN-D4": 202.1, "ωB97M(2)": 245.6, "CCSD(T)": 221.4}], "agreement": {"margin": 4.0, "all methods": {"on_each_member's_sign": {"agree": 3, "disagree": 0}, "on_each_pair's_order": {"agree": 1, "disagree": 2}}, "PBE0-D3(BJ) against ωB97M-V": {"on_each_member's_sign": {"agree": 3, "disagree": 0}, "on_each_pair's_order": {"agree": 3, "disagree": 0}, "mean_difference": -5.73, "mean_absolute_difference_as_percent_of_the_mean_size": 3.1, "mean_absolute_difference_in_changes_between_members_as_percent_of_their_mean_size": 5.3}, "r²SCAN-D4 against ωB97M-V": {"on_each_member's_sign": {"agree": 3, "disagree": 0}, "on_each_pair's_order": {"agree": 3, "disagree": 0}, "mean_difference": -1.73, "mean_absolute_difference_as_percent_of_the_mean_size": 12.6, "mean_absolute_difference_in_changes_between_members_as_percent_of_their_mean_size": 51.5}, "ωB97M(2) against ωB97M-V": {"on_each_member's_sign": {"agree": 3, "disagree": 0}, "on_each_pair's_order": {"agree": 1, "disagree": 2}, "mean_difference": 78.0, "mean_absolute_difference_as_percent_of_the_mean_size": 42.4, "mean_absolute_difference_in_changes_between_members_as_percent_of_their_mean_size": 155.2}, "CCSD(T) against ωB97M-V": {"on_each_member's_sign": {"agree": 3, "disagree": 0}, "on_each_pair's_order": {"agree": 3, "disagree": 0}, "mean_difference": 26.7, "mean_absolute_difference_as_percent_of_the_mean_size": 16.5, "mean_absolute_difference_in_changes_between_members_as_percent_of_their_mean_size": 76.0}}}, {"quantity": "the saddle point's enthalpy over the separate reactants at 298 K, in kJ/mol", "methods_and_checks": ["Single points, in Gaussian bases, on PBE0-D3(BJ) structures, with shared vibrational and spin–orbit terms. CCSD(T) is in a triple-zeta basis, with MP2's correction to quadruple zeta. A member may never have been made. The check that follows covers only the members that are marked as within it. A check on 9 measured activation energies (of β-hydride elimination from alkyls of B, Al and Ga, and of the decay of SiH4, Si2H6 and GeH4) missed its marks, as only 5 gave a saddle in PBE0. With ωB97M-V added for such saddles, 9 of the same cases give one, and ωB97M-V is off by a mean of 10 kJ/mol (6.3%), and most on Si2H6, whose saddle lies under its products. Its changes between like molecules are 83% off, and too few are clear for a verdict. Any complex of the two reactants isn't calculated here. Where a Lewis acid meets a base such as NH3 or H2O, the barrier from their complex can be higher by 100 kJ/mol or more."], "members": [{"member": "CoCp(C2H4)2", "note": "PBE0-D3(BJ) gave no saddle here that could be followed down to both sides, so for this barrier the structures and vibrations of the saddle and the reactants are ωB97M-V's. The saddle is a singlet, and leads to products of that spin or to their complex. Reaching the triplet product needs a change of spin, and a saddle in that spin may lie lower. ωB97M-V's reaction energy is 79 kJ/mol below CCSD(T)'s 205 (both electronic), so the main value is unsure. In ωB97M-V, the saddle is a mixture of spins (⟨S²⟩ is 1.00, against 0.00 for a pure singlet), and its energy isn't corrected for that. Its own record has more doubts.", "ωB97M-V": 184.7, "PBE0-D3(BJ)": 163.9, "r²SCAN-D4": 201.4, "ωB97M(2)": 364.5}, {"member": "RhCp(C2H4)2", "note": "In enthalpy the saddle lies below the separate products, so parting those takes more than this barrier.", "ωB97M-V": 165.2, "PBE0-D3(BJ)": 155.7, "r²SCAN-D4": 140.2, "ωB97M(2)": 177.7, "CCSD(T)": 168.5}, {"member": "IrCp(C2H4)2", "note": "In enthalpy the saddle lies below the separate products, so parting those takes more than this barrier.", "ωB97M-V": 165.8, "PBE0-D3(BJ)": 143.2, "r²SCAN-D4": 120.3, "ωB97M(2)": 163.7, "CCSD(T)": 154.8}], "agreement": {"margin": 4.0, "all methods": {"on_each_member's_sign": {"agree": 3, "disagree": 0}, "on_each_pair's_order": {"agree": 2, "disagree": 0, "too_close_to_tell": 1}}, "PBE0-D3(BJ) against ωB97M-V": {"on_each_member's_sign": {"agree": 3, "disagree": 0}, "on_each_pair's_order": {"agree": 2, "disagree": 0, "too_close_to_tell": 1}, "mean_difference": -17.6, "mean_absolute_difference_as_percent_of_the_mean_size": 10.3, "mean_absolute_difference_in_changes_between_members_as_percent_of_their_mean_size": 67.2}, "r²SCAN-D4 against ωB97M-V": {"on_each_member's_sign": {"agree": 3, "disagree": 0}, "on_each_pair's_order": {"agree": 2, "disagree": 0, "too_close_to_tell": 1}, "mean_difference": -17.9, "mean_absolute_difference_as_percent_of_the_mean_size": 16.9, "mean_absolute_difference_in_changes_between_members_as_percent_of_their_mean_size": 319.0}, "ωB97M(2) against ωB97M-V": {"on_each_member's_sign": {"agree": 3, "disagree": 0}, "on_each_pair's_order": {"agree": 2, "disagree": 0, "too_close_to_tell": 1}, "mean_difference": 63.4, "mean_absolute_difference_as_percent_of_the_mean_size": 37.7, "mean_absolute_difference_in_changes_between_members_as_percent_of_their_mean_size": 932.8}, "CCSD(T) against ωB97M-V": {"on_each_member's_sign": {"agree": 2, "disagree": 0}, "on_each_pair's_order": {"agree": 0, "disagree": 0, "too_close_to_tell": 1}, "mean_difference": -3.85, "mean_absolute_difference_as_percent_of_the_mean_size": 4.3, "mean_absolute_difference_in_changes_between_members_as_percent_of_their_mean_size": null}}}]}